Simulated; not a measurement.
{"formula": "Ba2YSe3", "space_group": "C2/m", "property": "optical response and colour of a metal", "method": {"name": "r²SCAN+rVV10", "program": "dft", "known_error": "In our tests on 21 metals, its reflectance near 633 nm missed the measured one by 4 percentage points in the median, but by 19 to 28 in copper, TiN and AuAl₂, and in an earlier test by 38 in VN."}, "notes": ["The spectrum is that of independent particles, without local fields or spin–orbit coupling. The free electrons' damping isn't calculated, but taken as 0.1 eV. The transitions between bands are smeared by 0.1 eV, and their lifetimes, which would smooth peaks and dips, are left out.", "A reflectance is a flat surface's at normal incidence, and the colour is that of its mirror reflection in daylight. They and ε are means over polarisations. The film is free-standing and has that mean ε, and the sunlight is AM1.5G. The sphere is far smaller than the wavelength, and a value for a range is a mean over photon energy. The dip is the lowest clear local minimum from 390 to 750 nm, and its place is only rough.", "The lowest plasmon is taken as the first energy at which ε₁ rises through zero with an ε₂ under 2, or under 5 if that zero is sharp. The strongest peak of energy loss can lie far higher."], "structure": {"cell": {"a": 7.63, "b": 13.204, "c": 7.781, "beta": 109.17}, "sites": [["Ba", "2a", 0, 0, 0], ["Ba", "2d", 0, 0.5, 0.5], ["Ba", "4g", 0, 0.3402, 0], ["Y", "4h", 0, 0.1678, 0.5], ["Se", "4i", 0.2155, 0, 0.7176], ["Se", "8j", 0.2463, 0.1786, 0.2759]], "relaxed_in": "r²SCAN+rVV10", "starting_structure": "a guess, made by putting other elements into a known structure and scaling its cell"}, "values": {"unscreened_plasma_energy_of_free_electrons_eV": 3.22, "polarisation_of_plasmon_and_onset": "none, as they are those of the mean ε", "lowest_plasmon_eV": 1.53, "interband_onset_eV": null, "width_of_clear_window_above_plasmon_eV": 1.74, "reflectance_percent": {"450 nm": 14, "550 nm": 10, "633 nm": 5, "650 nm": 4}, "permittivity_at_633_nm": {"ε1": 2.5, "ε2": 0.42}, "dip_in_reflectance": {"wavelength_nm": 730, "reflectance_percent": 2}, "interband_ε2": {"0.5 eV": 5.4, "0.75 eV": 1.9, "1 eV": 1.1, "1.25 eV": 0.66, "1.5 eV": 0.39, "2 eV": 0.28, "3 eV": 0.35, "5 eV": 5.8}, "colour_CIELAB": {"L*": 37, "a*": -5, "b*": -14, "C*": 14}, "sunlight_absorbed_by_an_opaque_piece_percent": 65, "daylight_through_a_10_nm_film_percent": 93, "width_of_hyperbolic_range_eV": 0.0, "absorption_of_a_small_sphere_in_water_um2_per_um3": {"400 to 700 nm": 2.2, "700 to 1350 nm": 28}, "mean_interband_ε2_from_800_to_2500_nm": 1.4}, "ground_state": {"method": "r²SCAN+rVV10", "program": "dft", "energy_above_hull_meV_per_atom": 34, "magnetic_order": "none"}, "notes_on_the_results": {"notes": ["With the transitions between bands, the lowest plasmon lies at 1.53 eV, where the mean ε₁ rises through zero and ε₂, with the free electrons' part, is 0.66.", "Up to 8 eV, the mean ε₂ of the transitions between bands has a local peak of 7.5 at 7.0 eV. It is already over 1 at 0.3 eV, the lowest energy that is looked at, so no onset is given. But it falls under 1 higher up. Counting only energies below 5 eV, it stays there longest from 1.03 eV, and that stretch ends at 3.26 eV. It stays under 1 from the plasmon up to 3.26 eV, which is a clear window of 1.74 eV.", "Between 0.5 and 5 eV, a small sphere of it in water absorbs with its most prominent peak at 1.22 eV, where its cross-section for each volume is 100 μm² per μm³ and ε is −3.4 + 1.0i for the polarisation that absorbs most. The sphere's plasmon needs ε₁ near −3.5 and a small ε₂.", "From 7.21 eV to 7.28 eV, ε₁ is negative for one polarisation and positive for another. But to count as hyperbolic it has to be larger in size than ε₂ in both, and no such range is 0.05 eV wide. Within that stretch it comes nearest at 7.24 eV, where ε is −0.24 + 7.5i at 35° from c and 0.26 + 7.5i at 54° from a."]}, "run_times": {"this_property": ["r²SCAN+rVV10 single point with independent-particle optics (12 atoms, 180 k-points, 211 bands, k·p interpolation between the k-points): 77 s on 16 vCPUs (AMD EPYC)."]}}